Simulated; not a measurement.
{"property": "segregation of a dopant, solute or vacancy to a planar fault", "host": "Ru", "host_structure": "fcc", "fault": "intrinsic stacking fault on (1 1 1)", "guest": "Zn on a site of Ru", "series": ["Guests on sites of Ru at the intrinsic stacking fault on (1 1 1) in fcc Ru"], "definition": "A segregation energy is that of the cell with the guest at a site, less that with it at the reference, 12.0 Å from the fault's middle. A negative one means that the fault binds the guest.", "method": "r²SCAN in VASP 6.6.1, with plane waves and PAW, in a fixed periodic cell of 132 sites, in which the faults lie 24 Å apart and the guest 9.3 Å from its images. The learned potential PET-MAD, which knows no charge, relaxed 15 starts, with the guest or its neighbours pushed off each site. r²SCAN relaxed every atom, from each ideal site, with no shake to break a start's symmetry. It took the PAW files Ru and Zn, and our own optimiser moved the atoms. Any Bader charges are critic2's, on VASP's grid, and any moments are within the PAW spheres. The plane waves had a cutoff of 350 eV, with Gaussian smearing of 0.2 eV, and energies are taken to zero width. It was relaxed on 4×4×1 k-points, and its energy is on 7×7×2. Each final structure was run with and without spin, on the coarser mesh, and the lower state kept. PBEsol and RPBE repeated the main sites as single points on r²SCAN's structures, at 350 and 350 eV. The structures were scaled by 0.993 for PBEsol and 1.009 for RPBE, which brings the pure host to that functional's own volume. There is no spin–orbit coupling, and no vibration or temperature. Neighbours are listed out to 3.27 Å, or to 1.22 times the nearest one's distance if that is more. The clean fault's and the perfect crystal's values are from smaller cells, with their own meshes and cutoffs.", "known_errors": "No segregation energy has been checked directly. The changes that they imply in an intrinsic fault's energy missed their check against four measured alloys of Cu and Ag, with 5 to 10% of solute: all fell, as measured, but the median error was 75% (8 mJ/m²), and the three of Cu fell too far. Wider or longer cells, or denser k-meshes, moved the energies of ten substitutional solutes in nonmagnetic elemental metals by 0.005 eV (5%) on average, and at most by 0.02. Larger cells weren't tried in compounds. A search with three times the starts and no symmetry changed one of 13 cases drawn at random, none of them an interstitial, by over 0.01 eV. That was Ni in TiN, by 0.06, which can leave its site in several directions. A metal's expansion is an estimate, corrected by the finer mesh's stress and a guessed stiffness, and can differ by 0.05 Å from its relaxed structure's. Any checks and tests that are quoted were made in another program, our DFT code, on like cells. On six nonmagnetic solutes in metals, the two programs' segregation energies differed on average by 0.005 eV (6%) in r²SCAN, and 0.006 (9%) in PBEsol and RPBE.", "doubts": ["Some of these results are doubtful; see the notes after them."], "segregation_energy_on_the_site_nearest_the_fault's_middle_eV": {"r2SCAN": 0.367, "PBEsol": 0.366, "RPBE": 0.366}, "agreement": "The methods agree on the sign. They span 0.001, or 0% of their mean size.", "lowest_site_near_the_fault": {"height_ang": -5.43, "segregation_energy_eV": {"r2SCAN": -0.084, "PBEsol": -0.084, "RPBE": -0.08}}, "sites": [{"height_ang": -1.05, "segregation_energy_eV": {"r2SCAN": 0.367, "PBEsol": 0.366, "RPBE": 0.366}, "r2SCAN": {"without_the_guest": {"stacking": "hexagonal", "neighbours_ang": "3 Ru at 2.614, 3 Ru at 2.658, 6 Ru at 2.677"}, "neighbours_ang": "9 Ru at 2.683, 3 Ru at 2.689", "move_off_the_site_ang": 0.06, "bader_charge_e": 0.3, "segregation_on_the_coarser_mesh_eV": 0.411}}, {"height_ang": -3.22, "segregation_energy_eV": {"r2SCAN": 0.077, "PBEsol": 0.078, "RPBE": 0.076}, "r2SCAN": {"without_the_guest": {"stacking": "cubic", "neighbours_ang": "3 Ru at 2.658, 6 Ru at 2.677, 3 Ru at 2.696"}, "neighbours_ang": "3 Ru at 2.702, 3 Ru at 2.711, 6 Ru at 2.721", "move_off_the_site_ang": 0.05, "bader_charge_e": 0.3, "segregation_on_the_coarser_mesh_eV": 0.141}}, {"height_ang": -5.43, "segregation_energy_eV": {"r2SCAN": -0.084, "PBEsol": -0.084, "RPBE": -0.08}, "r2SCAN": {"without_the_guest": {"stacking": "cubic", "neighbours_ang": "3 Ru at 2.666, 6 Ru at 2.677, 3 Ru at 2.696"}, "neighbours_ang": "6 Ru at 2.719, 3 Ru at 2.724, 3 Ru at 2.729", "move_off_the_site_ang": 0.02, "bader_charge_e": 0.3, "segregation_on_the_coarser_mesh_eV": -0.061}}, {"height_ang": -9.79, "segregation_energy_eV": {"r2SCAN": -0.033}, "r2SCAN": {"without_the_guest": {"stacking": "cubic", "neighbours_ang": "9 Ru at 2.676, 3 Ru at 2.682"}, "neighbours_ang": "9 Ru at 2.720, 3 Ru at 2.724", "move_off_the_site_ang": 0.0, "bader_charge_e": 0.3, "segregation_on_the_coarser_mesh_eV": -0.043}}, {"height_ang": -11.97, "role": "the reference", "stands_at_eV": 0.0, "r2SCAN": {"without_the_guest": {"stacking": "cubic", "neighbours_ang": "12 Ru at 2.676"}, "neighbours_ang": "6 Ru at 2.717, 6 Ru at 2.724", "move_off_the_site_ang": 0.0, "bader_charge_e": 0.3}}], "change_in_the_fault's_energy_for_each_percent_of_those_sites_mJ_per_m2": {"about": "It's an estimate for dilute guests spread at random, with no segregation. One part sums the energies on the 6 atomic planes of Ru nearest the fault, and is uncertain by about 5.1, from the reference alone. The other is from the fault's own stress, as each per cent changes the lattice by +0.019%, taken as alike along all axes.", "r2SCAN": 17.2, "its_parts": {"from_the_sites": 18.6, "from_the_lattice": -1.4}}, "relaxation_volume_at_the_reference_from_the_cell's_pressure_r2SCAN_ang3": 0.8, "clean_fault_r2SCAN": {"energy_mJ_per_m2": -605, "expansion_along_the_normal_ang": -0.1, "volume_for_each_site_ang3": 13.51}, "perfect_crystal_r2SCAN": {"space_group": "Fm-3m (225)", "unstrained_cell_to_which_the_indices_refer": {"a_ang": 3.786, "b_ang": 3.786, "c_ang": 3.786, "alpha": 90.0, "beta": 90.0, "gamma": 90.0}, "bulk_modulus_at_fixed_shape_and_sites_GPa": 333}, "structures_r2SCAN": {"about": "The atoms are those nearest the guest, in Å from it, with z along the fault's normal.", "cell_ang": [[8.031, -4.637, 0.0], [0.0, 9.273, 0.0], [0.0, 0.0, 23.945]], "at_a_height_of_-1.05_ang": ["Zn 0.000 0.000 0.000", "Ru 1.378 0.796 -2.160", "Ru 0.000 -1.591 -2.160", "Ru -1.378 0.796 -2.160", "Ru 1.337 2.326 0.065", "Ru 2.683 -0.005 0.065", "Ru -1.346 -2.320 0.065", "Ru 1.346 -2.320 0.065", "Ru -2.683 -0.005 0.065", "Ru -1.337 2.326 0.065", "Ru 1.329 0.767 2.208", "Ru 0.000 -1.534 2.208", "Ru -1.329 0.767 2.208", "Ru -2.672 -1.543 -2.086", "Ru 2.672 -1.543 -2.086", "Ru 0.000 3.085 -2.086", "Ru -2.674 -1.544 2.172", "Ru 2.674 -1.544 2.172", "Ru 0.000 3.088 2.172", "Ru 0.000 0.000 4.322", "Ru -1.331 -0.769 -4.311", "Ru 0.000 1.537 -4.311", "Ru 1.331 -0.769 -4.311", "Ru 2.680 3.078 -2.100", "Ru 4.005 0.782 -2.100", "Ru -1.325 -3.860 -2.100", "Ru 1.325 -3.860 -2.100", "Ru -4.005 0.782 -2.100", "Ru -2.680 3.078 -2.100", "Ru 1.338 -3.865 2.174"], "at_the_reference": ["Zn 0.000 0.000 0.000", "Ru 1.358 2.353 0.000", "Ru 2.717 0.000 0.000", "Ru -1.358 -2.353 0.000", "Ru 1.358 -2.353 0.000", "Ru -2.717 0.000 0.000", "Ru -1.358 2.353 0.000", "Ru 1.365 0.788 -2.222", "Ru -1.365 -0.788 2.222", "Ru 1.365 -0.788 2.222", "Ru 0.000 -1.576 -2.222", "Ru 0.000 1.576 2.222", "Ru -1.365 0.788 -2.222", "Ru 2.664 1.538 2.173", "Ru -2.664 -1.538 -2.173", "Ru 0.000 -3.076 2.173", "Ru 2.664 -1.538 -2.173", "Ru -2.664 1.538 2.173", "Ru 0.000 3.076 -2.173", "Ru -4.005 -0.778 2.191", "Ru 2.676 3.080 -2.191", "Ru -2.676 -3.080 2.191", "Ru 4.005 0.778 -2.191", "Ru -1.329 -3.857 -2.191", "Ru 2.676 -3.080 2.191", "Ru 1.329 -3.857 -2.191", "Ru 4.005 -0.778 2.191", "Ru -4.005 0.778 -2.191", "Ru -1.329 3.857 2.191", "Ru -2.676 3.080 -2.191"]}, "notes_on_the_results": {"doubts": ["The two farthest sites differ by 0.033 eV, or 9% of the largest energy near the fault, so the reference is that uncertain."]}, "run_times": ["r²SCAN relaxation of the perfect crystal, in VASP (1 atoms): 294 s on 16 vCPUs (AMD EPYC).", "r²SCAN relaxation of a fault, with single points of it and of the perfect crystal, in VASP (11 atoms): 1,839 s on 32 vCPUs (AMD EPYC).", "a search of a guest's sites and forms on the learned potential PET-MAD (132 atoms): 53 s on 16 vCPUs (AMD EPYC).", "r²SCAN runs of the wide cell without a guest, in VASP, 2 runs (132 atoms): 4,285 to 8,462 s each on 32 vCPUs (AMD EPYC).", "r²SCAN relaxation and single point of a guest at one site, in VASP, 5 runs (132 atoms): 10,576 to 12,937 s each on 32 vCPUs (AMD EPYC).", "PBEsol search for the perfect crystal's volume, in VASP (1 atoms): 49 s on 16 vCPUs (AMD EPYC).", "PBEsol single points on r²SCAN's structures, in VASP, 4 runs (132 atoms): 2,933 to 4,062 s each on 32 vCPUs (AMD EPYC, Intel Xeon).", "RPBE search for the perfect crystal's volume, in VASP (1 atoms): 65 s on 16 vCPUs (AMD EPYC).", "RPBE single points on r²SCAN's structures, in VASP, 4 runs (132 atoms): 3,050 to 4,064 s each on 32 vCPUs (AMD EPYC)."]}